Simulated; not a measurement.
{"material": "amorphous SiO₂/largely crystalline HfO₂ with an oxide layer of 75% Gd and 25% In", "family": "dipole layers between amorphous silica and largely crystalline hafnia", "design": {"dopant": "Gd", "codopant": "In", "share": 25}, "added_cations_1e14_per_cm2": {"Gd": 5.44, "In": 1.81}, "method": "Learned potentials made this structure. NEP89 quenched the two films, and PET-MAD relaxed them, and then, with every mass set to 25 u, melted the middle of the stack at 5000 K, held it at 3200 K for 4.5 ps, cooled it to 1400 K in 9 ps and then to 100 K, and relaxed it. r²SCAN in VASP at 420 eV (PAW, Γ point, dipole correction) then relaxed it for up to 12 steps, towards 0.12 eV/Å. Atoms tagged 0 stayed where the potentials put them, and those tagged 2 moved as one body. A threshold shift is the vacuum step of a blank, which is the same stack with a layer of HfO₂, less this stack's. The learned potential is poor for open 4f shells, so it melted Y in place of Gd, and only the DFT relaxation tells the two apart. There Gd is trivalent, with its 4f electrons held in the core, so their levels are left out of the gap. Our DFT code has no PAW file of Eu, Gd or Yb with 4f in the core, so VASP calculated these cells. The undoped ones are our DFT code's.", "check_against_measurements": "This method missed its check: for six elements, differences between mean shifts were 0.32 V off, where 0.25 was allowed and predicting no change gives 0.44. That supports a large change's direction, and not its size. The other quantities are unchecked. Measured with Gd alone, in other stacks: about −0.35 V from a cap of unknown dose, though +0.11 V without the gate's silicon overlayer (Caraveo-Frescas et al., Applied Physics Letters, 2012). No measured shift was compared for In.", "limits": "There is no silicon channel, gate metal or fixed charge, and the layer was put at the interface by hand. The potentials have no explicit long-range electrostatics. PET-MAD's energies favour large dipoles more than r²SCAN's do, so it probably exaggerates differences between layers. The slab's free faces can set its gap. The melt's height is fixed by an assumed volume for each oxide, which the added thickness mostly repeats.", "note": "This is one small glass. Its step scatters from glass to glass by 0.6 to 1.2 V, depending on the layer, so only the mean of many is a prediction. A state's shares are of its weight inside VASP's PAW spheres, and another division would give other shares.", "zero_of_the_shifts": "The blank only adds HfO₂ to HfO₂, which should shift nothing, yet its vacuum step lies 0.26 ± 0.05 V from that of the stack with no layer, for an unknown cause. So the zero of these shifts is unsure by about that much, and those from the blank were mostly more negative than the measured ones.", "threshold_shift_of_all_cells_V": {"mean": -0.324, "standard_error": 0.075, "cells": 127, "mean_from_the_stack_with_no_layer": -0.064}, "r2SCAN": {"vacuum_step_hafnia_less_silica_eV": -1.474, "slab_gap_eV": 4.168, "highest_filled_state_shares": {"Si": 0.01, "O": 0.93, "Hf": 0.01, "Gd": 0.06, "In": 0.0}, "lowest_empty_state_shares": {"Si": 0.01, "O": 0.36, "Hf": 0.26, "Gd": 0.07, "In": 0.3}, "threshold_shift_V": 0.07, "largest_force_left_eV_per_angstrom": 0.116, "dopants": {"Gd": {"effective_coordination_number": 4.8, "oxygen_bond_angstrom": 2.265, "share_of_its_oxygens_on_Si": 0.7, "share_of_its_oxygens_on_Hf": 0.43}, "In": {"effective_coordination_number": 4.75, "oxygen_bond_angstrom": 2.116, "share_of_its_oxygens_on_Si": 0.2, "share_of_its_oxygens_on_Hf": 0.9}}, "Si_O_Si_bridges": 39, "oxygens_on_one_Si": 18, "O_O_bonds": 0}, "structure_from_the_learned_potentials": {"cell_angstrom": [10.5, 10.5, 29.0], "elements": "Si O Si O O Si Si O Si O O O O Si O Si O O O O Si O Si O O Si Si Si O O O O Si O O Si O O O Si O O O Si O Si O O O O O O O Si Si O O O O O O O Si Si Si O Si O O Si O O O Hf O O O Hf Hf O Hf O O O O O O O O O O Hf O O O Hf O O O Hf O O O O O Hf O O O Hf O Hf O Hf Hf O Hf O O O O O Hf Hf O Hf Hf O O O Hf O Hf Hf O O Hf O O O Hf O Hf Hf Gd Gd O Gd O O O In O O Gd O O O O Gd O In O Gd", "tags": "00001100011011111111101000011110101011010100110101001100111000000000110012211121221212212221111111212211222122122122121112221111221221122122211111111111111111111111", "positions_angstrom": [[4.75, 7.036, 8.623], [2.42, 5.132, 5.878], [0.911, 1.338, 6.142], [9.968, 1.146, 5.373], [8.414, 0.811, 11.94], [7.291, 5.607, 9.315], [4.015, 5.354, 6.255], [6.361, 6.863, 8.833], [9.177, 10.267, 5.806], [10.015, 7.998, 9.497], [5.949, 0.046, 11.71], [8.077, 5.046, 7.976], [3.462, 8.963, 16.656], [4.489, 0.546, 11.198], [2.347, 5.714, 17.881], [8.923, 7.889, 10.637], [3.954, 1.779, 12.111], [8.3, 6.363, 10.452], [4.603, 0.926, 9.598], [1.961, 8.723, 9.716], [1.898, 4.787, 9.366], [4.184, 5.686, 7.864], [3.047, 8.293, 10.85], [8.884, 2.545, 8.088], [4.571, 6.675, 5.467], [6.017, 2.934, 6.23], [1.333, 4.062, 6.471], [7.372, 0.073, 10.95], [2.68, 7.442, 12.146], [7.894, 9.112, 13.784], [3.553, 9.74, 11.492], [9.097, 10.41, 7.446], [0.503, 4.135, 12.034], [2.568, 8.235, 5.486], [3.27, 4.55, 10.151], [8.727, 3.839, 7.115], [7.828, 9.073, 10.523], [7.153, 1.001, 9.621], [7.56, 3.459, 6.026], [8.826, 7.801, 13.575], [10.188, 4.301, 6.478], [9.703, 3.047, 11.786], [1.618, 2.688, 5.636], [0.97, 7.788, 8.839], [1.589, 6.31, 8.887], [9.856, 1.409, 11.477], [4.386, 8.223, 7.563], [0.611, 0.943, 12.31], [6.209, 0.022, 7.482], [9.924, 0.943, 9.912], [0.701, 8.116, 7.304], [10.209, 9.089, 5.286], [0.7, 4.546, 10.468], [4.454, 10.207, 16.381], [6.171, 10.5, 5.852], [0.667, 1.459, 7.742], [0.476, 1.54, 15.394], [9.347, 2.114, 17.79], [4.217, 7.468, 10.07], [5.818, 1.536, 5.391], [7.659, 10.104, 5.276], [1.819, 3.884, 7.992], [4.148, 8.184, 5.94], [5.887, 1.155, 8.592], [1.2, 8.951, 6.0], [4.926, 4.071, 5.838], [9.696, 1.158, 8.332], [5.078, 9.391, 5.351], [10.242, 5.135, 13.058], [0.79, 2.816, 16.33], [1.77, 10.483, 6.012], [5.759, 2.565, 7.801], [1.021, 7.719, 19.946], [4.257, 2.435, 23.299], [0.256, 9.439, 21.711], [9.719, 4.359, 19.064], [0.881, 9.96, 17.792], [5.482, 9.225, 19.455], [6.923, 7.685, 22.197], [9.966, 7.813, 14.741], [4.259, 5.934, 23.298], [3.114, 0.686, 23.721], [10.176, 3.998, 16.301], [5.556, 7.684, 23.669], [10.32, 6.562, 17.497], [0.259, 5.937, 21.711], [5.507, 9.438, 21.713], [9.546, 7.902, 12.121], [0.304, 4.185, 23.666], [8.033, 2.435, 21.908], [8.035, 5.936, 21.906], [0.08, 2.556, 19.555], [6.739, 7.731, 20.117], [7.331, 7.432, 16.134], [6.831, 4.108, 20.186], [5.913, 5.882, 19.55], [6.878, 2.455, 17.986], [1.386, 0.748, 20.046], [8.363, 4.185, 23.719], [0.788, 5.815, 19.202], [5.504, 2.436, 21.712], [3.115, 7.686, 23.72], [8.752, 9.122, 18.772], [4.675, 4.428, 18.981], [0.254, 2.434, 21.708], [9.508, 2.434, 23.296], [3.112, 4.186, 23.724], [2.305, 6.914, 15.29], [5.554, 4.184, 23.668], [9.511, 9.434, 23.299], [6.511, 0.579, 19.839], [9.508, 5.934, 23.296], [0.307, 0.686, 23.668], [8.344, 3.92, 17.479], [1.672, 4.186, 22.195], [2.785, 9.436, 21.909], [2.588, 0.574, 18.367], [5.507, 5.935, 21.711], [5.812, 9.972, 17.395], [4.696, 5.159, 16.272], [1.5, 4.088, 20.085], [8.365, 0.687, 23.723], [4.259, 9.436, 23.298], [6.922, 0.685, 22.198], [1.898, 9.965, 14.401], [0.049, 9.562, 19.624], [6.896, 9.224, 15.452], [3.806, 2.12, 18.876], [2.782, 2.436, 21.91], [2.786, 5.934, 21.909], [5.594, 2.612, 19.574], [5.555, 0.687, 23.67], [1.671, 0.685, 22.194], [3.715, 6.889, 16.788], [4.842, 7.363, 18.499], [8.034, 9.436, 21.915], [1.673, 7.685, 22.195], [3.571, 1.025, 16.574], [8.364, 7.683, 23.723], [0.306, 7.687, 23.667], [6.921, 4.185, 22.195], [8.354, 10.278, 16.375], [6.246, 5.738, 15.009], [8.035, 0.669, 18.254], [4.085, 4.006, 11.947], [3.3, 8.411, 13.989], [7.597, 4.501, 15.75], [0.171, 9.852, 15.696], [3.667, 9.816, 19.381], [5.122, 10.134, 14.902], [5.048, 7.452, 15.057], [8.468, 7.344, 17.82], [6.692, 4.523, 10.354], [7.829, 6.498, 13.588], [2.066, 1.508, 13.718], [9.353, 0.802, 19.834], [1.917, 3.622, 12.664], [2.15, 3.524, 15.709], [7.424, 5.645, 18.262], [7.92, 4.785, 12.223], [5.85, 4.726, 13.256], [3.355, 3.799, 17.479], [1.359, 2.426, 17.859], [0.453, 5.861, 15.288]]}, "structure_after_r2SCAN": {"cell_angstrom": [10.5, 10.5, 29.0], "elements": "Si O Si O O Si Si O Si O O O O Si O Si O O O O Si O Si O O Si Si Si O O O O Si O O Si O O O Si O O O Si O Si O O O O O O O Si Si O O O O O O O Si Si Si O Si O O Si O O O Hf O O O Hf Hf O Hf O O O O O O O O O O Hf O O O Hf O O O Hf O O O O O Hf O O O Hf O Hf O Hf Hf O Hf O O O O O Hf Hf O Hf Hf O O O Hf O Hf Hf O O Hf O O O Hf O Hf Hf Gd Gd O Gd O O O In O O Gd O O O O Gd O In O Gd", "tags": "00001100011011111111101000011110101011010100110101001100111000000000110012211121221212212221111111212211222122122122121112221111221221122122211111111111111111111111", "positions_angstrom": [[4.75, 7.036, 8.623], [2.42, 5.132, 5.878], [0.911, 1.338, 6.142], [9.968, 1.146, 5.373], [8.421, 0.675, 11.942], [7.268, 5.584, 9.292], [4.015, 5.354, 6.255], [6.361, 6.863, 8.833], [9.177, 10.267, 5.806], [10.026, 7.966, 9.502], [5.934, -0.055, 11.677], [8.077, 5.046, 7.976], [3.216, 8.799, 16.433], [4.478, 0.457, 11.176], [2.056, 5.544, 17.578], [8.89, 7.822, 10.589], [3.935, 1.666, 12.106], [8.279, 6.301, 10.421], [4.596, 0.878, 9.586], [1.987, 8.793, 9.583], [1.868, 4.778, 9.357], [4.184, 5.686, 7.864], [2.984, 8.271, 10.748], [8.884, 2.545, 8.088], [4.571, 6.675, 5.467], [6.017, 2.934, 6.23], [1.333, 4.062, 6.471], [7.359, -0.002, 10.922], [2.456, 7.362, 11.933], [7.735, 8.964, 13.645], [3.525, 9.658, 11.471], [9.097, 10.41, 7.446], [0.43, 4.036, 11.956], [2.568, 8.235, 5.486], [3.245, 4.554, 10.118], [8.727, 3.839, 7.115], [7.801, 9.012, 10.444], [7.14, 1.002, 9.641], [7.56, 3.459, 6.026], [8.668, 7.648, 13.465], [10.188, 4.301, 6.478], [9.667, 2.921, 11.746], [1.618, 2.688, 5.636], [0.97, 7.788, 8.839], [1.581, 6.314, 8.924], [9.854, 1.291, 11.459], [4.386, 8.223, 7.563], [0.644, 0.822, 12.219], [6.209, 0.022, 7.482], [9.89, 0.871, 9.889], [0.701, 8.116, 7.304], [10.209, 9.089, 5.286], [0.638, 4.458, 10.399], [4.198, 10.041, 16.104], [6.171, 10.5, 5.852], [0.667, 1.459, 7.742], [0.205, 1.418, 15.119], [9.106, 1.916, 17.519], [4.218, 7.472, 10.06], [5.818, 1.536, 5.391], [7.659, 10.104, 5.276], [1.819, 3.884, 7.992], [4.148, 8.184, 5.94], [5.887, 1.155, 8.592], [1.2, 8.951, 6.0], [4.926, 4.071, 5.838], [9.696, 1.158, 8.332], [5.078, 9.391, 5.351], [10.145, 5.042, 12.956], [0.537, 2.636, 16.101], [1.77, 10.483, 6.012], [5.759, 2.565, 7.801], [0.788, 7.521, 19.662], [4.009, 2.216, 22.968], [0.009, 9.22, 21.379], [9.442, 4.139, 18.842], [0.64, 9.776, 17.501], [5.223, 9.026, 19.174], [6.675, 7.466, 21.865], [9.767, 7.631, 14.66], [4.012, 5.714, 22.967], [2.866, 0.466, 23.39], [9.958, 3.833, 16.134], [5.308, 7.464, 23.337], [10.011, 6.342, 17.345], [0.011, 5.718, 21.379], [5.259, 9.218, 21.381], [9.487, 7.826, 12.08], [0.056, 3.966, 23.334], [7.785, 2.216, 21.576], [7.787, 5.716, 21.574], [-0.176, 2.345, 19.268], [6.539, 7.506, 19.776], [7.168, 7.276, 15.926], [6.579, 3.899, 19.864], [5.632, 5.664, 19.26], [6.638, 2.262, 17.701], [1.16, 0.53, 19.737], [8.115, 3.966, 23.387], [0.522, 5.612, 18.961], [5.256, 2.217, 21.381], [2.867, 7.467, 23.389], [8.523, 8.968, 18.496], [4.372, 4.216, 18.793], [0.006, 2.215, 21.376], [9.261, 2.215, 22.964], [2.865, 3.967, 23.392], [2.181, 6.716, 15.018], [5.307, 3.965, 23.337], [9.264, 9.215, 22.968], [6.272, 0.378, 19.557], [9.26, 5.715, 22.964], [0.059, 0.467, 23.336], [8.109, 3.718, 17.231], [1.424, 3.966, 21.863], [2.537, 9.217, 21.577], [2.337, 0.367, 18.06], [5.26, 5.716, 21.38], [5.534, 9.796, 17.134], [4.506, 5.011, 16.085], [1.261, 3.869, 19.768], [8.118, 0.468, 23.392], [4.011, 9.216, 22.966], [6.674, 0.466, 21.866], [1.679, 9.794, 14.267], [-0.183, 9.369, 19.317], [6.621, 9.028, 15.233], [3.602, 1.891, 18.518], [2.534, 2.217, 21.578], [2.538, 5.715, 21.577], [5.351, 2.396, 19.271], [5.307, 0.468, 23.338], [1.424, 0.465, 21.862], [3.491, 6.727, 16.548], [4.549, 7.176, 18.294], [7.786, 9.216, 21.583], [1.426, 7.466, 21.863], [3.281, 0.854, 16.226], [8.117, 7.463, 23.391], [0.058, 7.467, 23.335], [6.673, 3.966, 21.863], [8.029, 10.14, 16.145], [6.094, 5.599, 14.888], [7.792, 0.49, 17.99], [3.986, 3.893, 11.919], [3.121, 8.3, 13.781], [7.443, 4.293, 15.476], [-0.153, 9.735, 15.419], [3.436, 9.651, 19.093], [4.865, 9.966, 14.627], [4.906, 7.337, 14.936], [8.168, 7.143, 17.694], [6.641, 4.472, 10.28], [7.665, 6.367, 13.44], [2.072, 1.375, 13.716], [9.133, 0.604, 19.558], [1.831, 3.518, 12.59], [1.92, 3.327, 15.486], [7.095, 5.413, 17.929], [7.815, 4.577, 12.177], [5.719, 4.623, 13.164], [3.097, 3.641, 17.253], [1.113, 2.199, 17.604], [0.302, 5.692, 15.152]]}, "run_times": ["melt and quench of 2 cells with the learned potential PET-MAD, 64 runs (164 atoms): 2,525 to 8,018 s each on 4 vCPUs (AMD EPYC, Intel Xeon).", "r²SCAN relaxation in VASP, 128 runs (164 atoms): 1,011 to 12,956 s each on 16 vCPUs (AMD EPYC, Intel Xeon).", "HSE06 single point in VASP, 4 runs (164 atoms): 1,352 to 2,880 s each on 16 vCPUs (AMD EPYC)."]}